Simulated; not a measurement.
{"formula": "Ag2NiCoF7", "space_group": "Imma", "property": "band gap and magnetic moments under pressure", "method": {"name": "r²SCAN+U (U = 2.4 eV on Ni and 2.3 eV on Co), from cells of slightly less and more volume with the shape and atoms relaxed, at 0 K", "program": "dft", "known_error": "In our tests of r²SCAN on nine mostly stiff crystals without moments, the gap's dE/d ln V was on average 1.0 eV from the measured one and its dE/dP 7 meV per GPa, though a soft crystal's error per GPa can be many times that, and those tests say nothing of a magnet's slopes."}, "notes": ["The remaining notes are on the crystal's structure and ground state.", "In our tests on five chlorides and bromides, the gap in r²SCAN with a U was up to 1.5 eV too narrow. We have tested no fluoride, whose gap may be several eV too narrow.", "r²SCAN+U can choose the wrong magnetic order, or give one to a crystal that really has none."], "caution": "Some of these results are doubtful; see the notes after them.", "values": {"gap_slope_with_pressure_meV_per_GPa": -53.5, "gap_slope_with_log_volume_eV": 4.5, "least_direct_gap_slope_with_log_volume_eV": 4.32, "log_moment_slope_with_log_volume": 0.05, "hydrostatic_bulk_modulus_GPa": 84.0}, "structure": {"cell": {"a": 7.311, "b": 10.306, "c": 7.546}, "sites": [["Ag", "4a", 0, 0, 0], ["Ag", "4c", 0.25, 0.25, 0.25], ["Ni", "4d", 0.25, 0.25, 0.75], ["Co", "4b", 0, 0, 0.5], ["F", "4e", 0, 0.25, 0.8502], ["F", "8h", 0, 0.0925, 0.2773], ["F", "16j", 0.194, 0.1158, 0.5674]], "relaxed_in": "r²SCAN+U (U = 2.4 eV on Ni and 2.3 eV on Co)", "starting_structure": "a guess, made by putting other elements into another crystal's structure, and relaxing or resizing it with learned potentials"}, "ground_state": {"method": "r²SCAN+U", "program": "dft", "energy_above_hull_meV_per_atom": 0, "band_gap_eV": 0.54, "magnetic_order": "ferrimagnetic"}, "notes_on_the_results": {"notes": ["With 2% less and more volume (steps of 0.02 in ln V), and the shape and atoms relaxed, in the same magnetic order, the pressure changes by +1.76 and −1.59 GPa, which is a bulk modulus of 84.0 GPa. Each 1% of volume changes a by 0.25%, b by 0.26% and c by 0.49%.", "The r²SCAN+U gap changes by −94 meV when squeezed and by +86 meV when stretched, so dE/d ln V is 4.50 eV and dE/dP is −53.5 meV per GPa.", "The least direct gap changes by −87 meV when squeezed and by +86 meV when stretched, so its dE/d ln V is 4.32 eV and its dE/dP is −51.4 meV per GPa.", "The integral of the spin density's size, which is 0.53 μB per atom, changes by −0.09% when squeezed and by +0.09% when stretched, so d ln m/d ln V is 0.05. The net moment doesn't change.", "Its elastic constants didn't settle whether the structure is mechanically stable, and these results are for it with its symmetry kept."]}, "run_times": {"this_property": ["r²SCAN+U relaxation in a fixed cell, 7 runs (22 atoms, 5×5×5 k-mesh, spin-polarised): from 61 s (1 step) to 3.3 min (4 steps) on 16 vCPUs (Intel Xeon), summing to 13 min.", "r²SCAN+U single point with band energies, 3 runs (22 atoms, 5×5×5 k-mesh, bands at 26 k-points, spin-polarised): 23 to 35 s each on 16 vCPUs (Intel Xeon), summing to 88 s.", "Together these used 3.8 vCPU-hours."]}}